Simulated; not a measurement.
{"material": "amorphous SiO₂/largely crystalline HfO₂ with an oxide layer of 75% Al and 25% W", "family": "dipole layers between amorphous silica and largely crystalline hafnia", "design": {"dopant": "W", "codopant": "Al", "share": 75}, "added_cations_1e14_per_cm2": {"Al": 5.44, "W": 1.81}, "method": "Learned potentials made this structure. NEP89 quenched the two films, and PET-MAD relaxed them, and then, with every mass set to 25 u, melted the middle of the stack at 5000 K, held it at 3200 K for 4.5 ps, cooled it to 1400 K in 9 ps and then to 100 K, and relaxed it. r²SCAN at 500 eV (PAW, Γ point, dipole correction) then relaxed it for up to 12 steps, towards 0.12 eV/Å. Atoms tagged 0 stayed where the potentials put them, and those tagged 2 moved as one body. The undoped stacks' and crystalline oxides' values were calculated beforehand in the DFT code, with the same PAW files. A threshold shift is the vacuum step of a blank, which is the same stack with a layer of HfO₂, less this stack's.", "check_against_measurements": "This method missed its check: for six elements, differences between mean shifts were 0.32 V off, where 0.25 was allowed and predicting no change gives 0.44. That supports a large change's direction, and not its size. The other quantities are unchecked. Measured with Al alone, in other stacks: +40 mV for each 10¹⁴/cm² (Suarez-Segovia et al., IEEE Electron Device Letters), and +0.12 V for 0.56 nm of its oxide (Zheng et al., IEEE Transactions on Electron Devices, 2022). No measured shift was compared for W.", "limits": "There is no silicon channel, gate metal or fixed charge, and the layer was put at the interface by hand. The potentials have no explicit long-range electrostatics. PET-MAD's energies favour large dipoles more than r²SCAN's do, so it probably exaggerates differences between layers. The slab's free faces can set its gap. The melt's height is fixed by an assumed volume for each oxide, which the added thickness mostly repeats.", "note": "This is one small glass. Its step scatters from glass to glass by 0.6 to 1.2 V, depending on the layer, so only the mean of many is a prediction. A state's shares are as the DFT code divides it among the atoms, and another division would give other shares.", "zero_of_the_shifts": "The blank only adds HfO₂ to HfO₂, which should shift nothing, yet its vacuum step lies 0.26 ± 0.05 V from that of the stack with no layer, for an unknown cause. So the zero of these shifts is unsure by about that much, and those from the blank were mostly more negative than the measured ones.", "threshold_shift_of_all_cells_V": {"mean": 0.065, "standard_error": 0.077, "cells": 125, "mean_from_the_stack_with_no_layer": 0.329}, "r2SCAN": {"vacuum_step_hafnia_less_silica_eV": -1.396, "slab_gap_eV": 3.083, "highest_filled_state_shares": {"O": 0.96, "Si": 0.0, "Hf": 0.04, "Al": 0.0, "W": 0.0}, "lowest_empty_state_shares": {"O": 0.41, "Si": 0.01, "Hf": 0.06, "Al": 0.0, "W": 0.52}, "threshold_shift_V": 0.48, "largest_force_left_eV_per_angstrom": 0.104, "dopants": {"Al": {"effective_coordination_number": 4.02, "oxygen_bond_angstrom": 1.77, "share_of_its_oxygens_on_Si": 0.35, "share_of_its_oxygens_on_Hf": 0.65}, "W": {"effective_coordination_number": 3.95, "oxygen_bond_angstrom": 1.791, "share_of_its_oxygens_on_Si": 0.25, "share_of_its_oxygens_on_Hf": 0.62}}, "Si_O_Si_bridges": 42, "oxygens_on_one_Si": 12, "O_O_bonds": 0}, "structure_from_the_learned_potentials": {"cell_angstrom": [10.5, 10.5, 30.0], "elements": "O O O O O O O O O O Si O O Si O Si O Si Si Si O O Si O Si Si O O O O O O O O O Si Si Si Si O O O O Si Si Si Si O O O O O O Si O Si Si Si O Si Si O O O Si O O O O O O O O O Hf O O Hf O O O O Hf Hf O Hf Hf O O O O O O O Hf Hf Hf O O O Hf O O O O Hf O O O O O Hf Hf O O O O Hf O O O Hf Hf O O Hf Hf O O O Hf O Hf O O Hf Hf O Hf O Hf O O O O O Al Al Al W O Al W Al O O O O O O O Al O O O O O", "tags": "11111101011001100110110011000111111010000000110010101101010001010100000021221212222211112112111112211221111222121222221121212211222221111121221111111111111111111111111", "positions_angstrom": [[2.909, 6.559, 12.907], [3.589, 8.97, 11.896], [0.294, 0.455, 11.122], [0.174, 9.698, 16.12], [10.136, 4.126, 10.788], [2.204, 5.712, 16.732], [4.453, 9.65, 7.183], [0.166, 0.617, 13.751], [8.537, 1.467, 6.734], [9.338, 6.558, 11.38], [3.469, 5.303, 12.059], [7.376, 3.233, 5.421], [0.946, 4.693, 7.423], [5.13, 3.562, 14.198], [5.617, 0.127, 10.996], [6.876, 3.673, 9.345], [5.668, 2.308, 6.946], [7.963, 2.062, 13.902], [1.135, 3.544, 10.833], [7.638, 4.477, 6.462], [7.594, 4.668, 10.412], [6.97, 2.112, 9.838], [7.037, 1.801, 6.207], [3.736, 7.984, 9.242], [10.263, 4.043, 19.097], [9.987, 10.116, 10.008], [4.227, 7.091, 6.835], [0.634, 2.072, 7.015], [2.06, 8.692, 7.317], [9.097, 9.182, 11.033], [4.302, 4.216, 12.963], [4.412, 5.881, 10.898], [9.169, 2.567, 14.975], [1.023, 2.56, 12.131], [0.988, 8.161, 12.002], [10.15, 5.696, 7.447], [9.838, 8.006, 11.942], [1.544, 3.213, 7.753], [5.978, 0.838, 9.594], [6.539, 0.26, 5.83], [0.088, 8.867, 9.149], [5.784, 6.479, 8.812], [7.687, 3.846, 7.96], [4.573, 2.698, 8.072], [5.213, 9.244, 11.767], [4.895, 7.095, 9.983], [0.469, 8.68, 7.567], [9.09, 5.178, 6.322], [5.825, 8.074, 10.831], [5.279, 3.87, 8.987], [8.84, 1.915, 12.512], [10.352, 9.984, 6.791], [2.254, 4.602, 11.265], [10.4, 1.416, 12.345], [9.738, 0.863, 8.922], [2.452, 8.14, 12.76], [5.798, 6.813, 7.205], [9.108, 5.302, 10.418], [4.536, 1.378, 9.028], [9.944, 0.983, 7.321], [3.575, 8.362, 7.653], [5.933, 9.14, 13.162], [6.461, 5.6, 6.376], [0.826, 5.264, 19.209], [6.073, 9.755, 7.046], [6.678, 3.098, 13.807], [9.519, 5.755, 8.94], [6.605, 8.215, 6.894], [3.15, 3.108, 7.412], [6.627, 10.364, 8.462], [1.504, 2.949, 9.34], [10.481, 7.232, 7.05], [4.608, 1.444, 22.761], [9.704, 9.082, 20.146], [1.106, 8.165, 24.151], [1.103, 9.419, 22.568], [9.96, 4.256, 17.467], [6.355, 5.581, 23.05], [6.015, 5.921, 20.94], [1.108, 6.694, 22.763], [6.354, 4.206, 24.521], [8.102, 9.421, 22.568], [9.855, 5.582, 23.051], [4.608, 2.914, 24.152], [5.51, 1.262, 17.76], [2.494, 9.355, 18.9], [0.486, 6.292, 17.397], [3.054, 1.772, 18.16], [8.105, 6.697, 22.76], [9.748, 1.466, 17.134], [2.779, 0.446, 20.684], [1.109, 4.168, 22.571], [4.537, 9.357, 19.203], [6.615, 8.434, 20.2], [9.529, 0.26, 19.046], [4.218, 5.799, 17.043], [3.974, 1.071, 16.387], [2.857, 1.766, 24.578], [2.855, 4.207, 24.529], [6.508, 6.224, 17.194], [8.497, 7.68, 20.609], [9.851, 1.767, 24.578], [2.858, 7.018, 24.579], [6.208, 3.252, 20.027], [7.794, 1.612, 18.898], [4.763, 7.677, 20.593], [0.606, 2.686, 19.345], [6.355, 9.458, 24.526], [8.106, 1.449, 22.752], [4.606, 6.696, 22.759], [1.281, 7.718, 18.597], [9.853, 0.331, 23.051], [4.666, 4.6, 20.146], [6.354, 7.015, 24.578], [9.856, 7.017, 24.577], [4.612, 9.42, 22.566], [4.603, 4.169, 22.57], [2.855, 0.332, 23.051], [9.529, 7.137, 16.27], [9.521, 1.114, 20.82], [1.105, 1.444, 22.768], [6.282, 10.382, 19.196], [4.607, 8.165, 24.15], [4.371, 7.42, 16.073], [2.856, 9.458, 24.52], [8.106, 2.915, 24.147], [7.918, 2.423, 20.818], [6.534, 0.684, 20.957], [8.106, 4.173, 22.565], [6.36, 1.764, 24.575], [8.105, 8.166, 24.152], [9.854, 4.209, 24.522], [6.358, 0.329, 23.05], [1.044, 0.228, 18.863], [4.823, 4.034, 18.135], [1.339, 6.78, 20.53], [7.818, 7.705, 17.342], [9.937, 6.359, 21.104], [1.106, 2.917, 24.155], [7.475, 0.674, 14.521], [2.856, 5.579, 23.055], [9.851, 9.458, 24.523], [2.944, 5.672, 20.989], [2.75, 8.236, 20.638], [1.848, 1.391, 15.824], [4.373, 2.345, 14.94], [3.61, 8.828, 15.54], [8.583, 7.232, 14.688], [6.52, 9.73, 14.637], [0.208, 0.809, 15.585], [9.322, 8.085, 13.441], [6.898, 5.033, 15.947], [2.228, 1.853, 19.689], [8.958, 2.997, 16.67], [8.965, 3.932, 19.97], [7.866, 9.592, 18.167], [4.935, 10.08, 15.431], [7.442, 8.435, 15.438], [7.972, 5.622, 14.772], [2.464, 8.75, 14.251], [4.326, 6.451, 19.012], [6.244, 2.858, 18.238], [2.978, 9.739, 16.959], [3.159, 3.143, 20.441], [8.868, 6.883, 18.8], [7.309, 3.529, 16.91], [5.248, 4.721, 15.374]]}, "structure_after_r2SCAN": {"cell_angstrom": [10.5, 10.5, 30.0], "elements": "O O O O O O O O O O Si O O Si O Si O Si Si Si O O Si O Si Si O O O O O O O O O Si Si Si Si O O O O Si Si Si Si O O O O O O Si O Si Si Si O Si Si O O O Si O O O O O O O O O Hf O O Hf O O O O Hf Hf O Hf Hf O O O O O O O Hf Hf Hf O O O Hf O O O O Hf O O O O O Hf Hf O O O O Hf O O O Hf Hf O O Hf Hf O O O Hf O Hf O O Hf Hf O Hf O Hf O O O O O Al Al Al W O Al W Al O O O O O O O Al O O O O O", "tags": "11111101011001100110110011000111111010000000110010101101010001010100000021221212222211112112111112211221111222121222221121212211222221111121221111111111111111111111111", "positions_angstrom": [[2.826, 6.688, 12.847], [3.491, 9.057, 11.779], [0.086, 0.46, 11.218], [0.011, 10.055, 16.277], [10.107, 4.122, 10.771], [2.095, 5.987, 16.714], [4.453, 9.65, 7.183], [0.051, 0.85, 13.853], [8.537, 1.467, 6.734], [9.296, 6.546, 11.407], [3.382, 5.407, 12.035], [7.376, 3.233, 5.421], [0.946, 4.693, 7.423], [5.047, 3.813, 14.243], [5.618, 0.133, 10.992], [6.876, 3.673, 9.345], [5.668, 2.308, 6.946], [7.862, 2.288, 13.906], [1.112, 3.565, 10.813], [7.638, 4.477, 6.462], [7.576, 4.678, 10.413], [6.972, 2.111, 9.838], [7.037, 1.801, 6.207], [3.736, 7.984, 9.242], [10.063, 4.419, 19.16], [9.933, 10.106, 10.004], [4.227, 7.091, 6.835], [0.634, 2.072, 7.015], [2.06, 8.692, 7.317], [8.99, 9.137, 10.948], [4.204, 4.373, 12.989], [4.361, 5.892, 10.868], [9.019, 2.777, 15.047], [1.007, 2.567, 12.097], [0.898, 8.229, 11.923], [10.15, 5.696, 7.447], [9.757, 8.026, 11.913], [1.544, 3.213, 7.753], [5.978, 0.838, 9.594], [6.539, 0.26, 5.83], [0.088, 8.867, 9.149], [5.784, 6.479, 8.812], [7.687, 3.846, 7.96], [4.573, 2.698, 8.072], [5.12, 9.283, 11.752], [4.892, 7.102, 9.981], [0.469, 8.68, 7.567], [9.09, 5.178, 6.322], [5.774, 8.068, 10.901], [5.279, 3.87, 8.987], [8.78, 2.142, 12.549], [10.352, 9.984, 6.791], [2.179, 4.666, 11.266], [10.3, 1.527, 12.378], [9.738, 0.863, 8.922], [2.36, 8.261, 12.668], [5.798, 6.813, 7.205], [9.089, 5.308, 10.412], [4.536, 1.378, 9.028], [9.944, 0.983, 7.321], [3.575, 8.362, 7.653], [5.704, 9.25, 13.219], [6.461, 5.6, 6.376], [0.57, 5.686, 19.281], [6.073, 9.755, 7.046], [6.588, 3.334, 13.84], [9.519, 5.755, 8.94], [6.605, 8.215, 6.894], [3.15, 3.108, 7.412], [6.627, 10.364, 8.462], [1.504, 2.949, 9.34], [10.481, 7.232, 7.05], [4.321, 1.978, 22.847], [9.414, 9.415, 20.18], [0.819, 8.699, 24.237], [0.816, 9.953, 22.654], [9.798, 4.586, 17.513], [6.068, 6.114, 23.137], [5.739, 6.423, 21.016], [0.821, 7.227, 22.849], [6.067, 4.739, 24.607], [7.815, 9.955, 22.654], [9.568, 6.116, 23.137], [4.321, 3.447, 24.239], [5.339, 1.649, 17.784], [2.245, 9.708, 18.723], [0.402, 6.548, 17.376], [2.909, 1.828, 18.289], [7.818, 7.23, 22.847], [9.561, 1.808, 17.238], [2.543, 1.031, 20.957], [0.822, 4.701, 22.657], [4.254, 9.798, 19.195], [6.269, 8.952, 20.406], [9.3, 0.626, 19.165], [4.113, 6.165, 17.037], [3.835, 1.358, 16.426], [2.57, 2.3, 24.664], [2.568, 4.74, 24.615], [6.33, 6.591, 17.164], [8.131, 8.068, 20.701], [9.564, 2.301, 24.664], [2.57, 7.551, 24.665], [6.004, 3.738, 20.064], [7.557, 1.994, 18.99], [4.414, 8.144, 20.648], [0.412, 3.062, 19.391], [6.068, 9.991, 24.612], [7.819, 1.982, 22.838], [4.319, 7.229, 22.845], [1.057, 8.053, 18.539], [9.566, 0.865, 23.138], [4.455, 5.078, 20.154], [6.067, 7.548, 24.664], [9.568, 7.55, 24.663], [4.325, 9.954, 22.652], [4.316, 4.702, 22.656], [2.568, 0.865, 23.137], [9.393, 7.477, 16.388], [9.255, 1.498, 20.922], [0.818, 1.977, 22.854], [6.03, 10.785, 19.295], [4.32, 8.699, 24.237], [4.225, 7.753, 16.014], [2.569, 9.992, 24.606], [7.819, 3.449, 24.233], [7.662, 2.853, 20.887], [6.226, 1.19, 21.028], [7.819, 4.707, 22.651], [6.073, 2.298, 24.662], [7.818, 8.699, 24.238], [9.567, 4.742, 24.608], [6.071, 0.862, 23.136], [0.831, 0.552, 19.048], [4.651, 4.425, 18.147], [1.035, 7.274, 20.57], [7.64, 8.081, 17.37], [9.658, 6.815, 21.173], [0.819, 3.45, 24.241], [7.361, 0.878, 14.451], [2.57, 6.112, 23.142], [9.564, 9.992, 24.609], [2.718, 6.256, 21.039], [2.419, 8.77, 20.582], [1.651, 1.788, 15.923], [4.27, 2.634, 15.015], [3.491, 9.141, 15.412], [8.512, 7.489, 14.753], [6.372, 9.966, 14.608], [0.028, 1.15, 15.677], [9.281, 8.175, 13.423], [6.778, 5.358, 15.989], [2.039, 2.227, 19.763], [8.785, 3.322, 16.725], [8.769, 4.311, 20.034], [7.589, 9.945, 18.244], [4.824, 10.395, 15.433], [7.343, 8.714, 15.406], [7.952, 5.862, 14.882], [2.365, 8.953, 14.122], [4.117, 6.882, 18.997], [6.056, 3.242, 18.292], [2.774, 10.025, 16.804], [2.928, 3.653, 20.306], [8.357, 7.214, 18.957], [7.151, 3.874, 16.974], [5.161, 5.022, 15.361]]}, "run_times": ["melt and quench of 2 cells with the learned potential PET-MAD, 64 runs (167 atoms): 2,477 to 5,431 s each on 4 vCPUs (AMD EPYC, Intel Xeon).", "r²SCAN relaxation, 128 runs (167 atoms): 90 to 1,024 s each on 16 vCPUs (AMD EPYC, Intel Xeon).", "HSE06 single point, 4 runs (167 atoms): 403 to 511 s each on 16 vCPUs (AMD EPYC)."]}